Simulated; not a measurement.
{"subject": "A step of wet etching: the Al–N bond of [Al(OH)₃–NH₂]⁻, attacked in water by OH⁻, with 3 further water molecules", "context": "The cluster is a free molecule that stands for one site of AlN in an alkali, with no lattice to hold it. A metal starts with at most four neighbours here, fewer than it has in many solids, and so may react far more easily than its film. Its levels include its uptake of water, which is taken to be fast, so they aren't like for like with a nonmetal's. It can take up only the case's own few waters, which it shares with any second metal, so it may still have too few. The etchant is met in TMAH, KOH and ammonia baths. Clusters and etchants are crossed systematically, so this needn't be a workable etch, and one step's rate isn't a film's etch rate.", "cluster_smiles": "[OH][Al-:1]([OH])([OH])[NH2:2]", "etchant_smiles": "[OH-:3]", "numbered_atoms": "1 is the centre, 2 leaves it, and 3 or an atom like it attacks. Protons on N, O, S and halogens are free to move, so the names are of the starting forms.", "total_charge": -2, "method": {"search": "A learned potential (OrbMol-v2), with a correction for the solvent that we fitted to DFT, searched at random for the complexes, intermediates and saddles, with protons passing directly or by way of the other molecules. It kept only paths on which the named etchant breaks the named bond, though a water may bind the centre too, and which leave the cluster's other bonds whole. So an attack by another of the molecules, on another bond or on a capping group may be faster. Most of that search ran on a quicker network that we taught to copy the potential, which then refined the lowest. A second search tried more of the waters on each metal, and other ways of sharing them and their protons, at the minima and saddles of the likelier paths, and a third did so again at those that then seemed to decide the barrier. DFT converged those that seemed clearly lower, and ωB97M-V chose among them. B3LYP-D4 binds each of a metal's ligands about 10 kJ/mol more weakly than ωB97M-V. That, and its liking for H₃O⁺, were then allowed for in choosing those forms, the paths and the side wells. All structures are closed shells, so no path by way of radicals, or of the solid's own electrons and holes, was searched.", "structures_and_vibrations": "B3LYP-D4 in PySCF, in a C-PCM continuum of water with SMD's radii (but at least 2 Å for metals), then converged the lowest candidates, followed each saddle downhill to both its ends by relaxations in short steps, and gave the vibrations, by differences of its forces. Its basis is def2-SVP on H to F, and def2-TZVP on heavier atoms without the main groups' f functions, with diffuse functions on N, chalcogens and halogens. Every structure, vibration and energy here is from DFT or beyond. ", "energies": "Final energies are single points by PySCF, in the def2-TZVPD basis with density fitting, in SMD's continuum of water at 25 °C, with SMD18's radii for Br and I and at least 2 Å for each metal. Elements past Kr have def2's scalar-relativistic core potentials, and there is no other relativity, no spin–orbit coupling and no counterpoise correction. The second continuum is C-PCM, with 1.2 times the van der Waals radii (1.32 Å for H, and at least 2.4 Å for metals) and no surface tensions. The values in a vacuum are on the same structures. There most ions with two or more negative charges don't bind their last electrons, which only the basis holds in. CCSD(T) is a composite estimate of its basis limit in a vacuum, with ωB97M-V's solvation energy added: Hartree–Fock in quadruple zeta, MP2's correlation extrapolated from triple and quadruple zeta (both by PySCF), and Psi4's DLPNO-CCSD(T) less its local MP2 in triple zeta, with its normal cut-offs, but for a tight one on pairs and looser ones on triples. The bases are jun-cc-pV(n+d)Z for H, B to F and Al to Cl, cc-pwCVnZ for the d block, and aug-cc-pwCVnZ less its highest diffuse shell for the heavier p block, with core potentials from Cu on. The d block's outer cores and the heavier p block's d shells are correlated, and other cores are frozen. On 14 small reactions of ours, the local approximation was 0.014 eV (0.6% of their mean size) from canonical CCSD(T) on average, and at most 0.04 eV (3%), and bound every complex a little too weakly.", "charges_and_bond_orders": "Charges, Wiberg's bond orders (both in intrinsic atomic orbitals) and frontier levels are ωB97M-V's in SMD. Atoms are numbered by their lines in that point's own structure, and angles are in degrees.", "free_energies": "A free energy adds to each method's energy the zero-point and thermal terms of a rigid rotor and harmonic oscillator, with Grimme's free-rotor entropy for soft modes, at 1 mol/L. Each state is the lowest arrangement that was found for it, with no symmetry number or entropy of conformers, so values are for one bond. Changes of conformer and of hydrogen bonds, the moves of protons away from an intermediate's centre or within the reactants' and products' complexes, and a metal's uptake of water are all taken to be fast.", "barriers_and_rates": "The barrier is the largest rise in free energy along the path, from the separate reactants, their complex, or any intermediate that is reached before that rise's top. B3LYP-D4, with estimated thermal terms, judges which minima off the path are so reached. But where such a minimum seemed deep enough to raise the barrier, and its way in lay within about 30 kJ/mol of that top, ωB97M-V at 25 °C settles it for all methods. Every method's barrier is along the path that is lowest by ωB97M-V, which needn't be its own lowest. Rates are Eyring's, with no tunnelling or recrossing. The continuum is that of pure water at 25 °C at every temperature, which is a rough stand-in for a hot or concentrated bath, and its own entropy is counted in the energy. Bringing molecules together costs a gas's entropy here, so a barrier from the separate reactants probably grows too fast with temperature, by roughly 15 kJ/mol in 100 K, and these rates give no reliable activation energy."}, "known_errors": "These calculations missed their check against measurements, in every method. On 31 measured rates of molecules in water, ωB97M-V's barriers are 13 kJ/mol (17%) off on average, which is over a hundredfold in rate. It orders 49 of 53 clearly different pairs of molecules' rates rightly, but its differences are about as far off as the measured ones are large. Against 19 etch rates of Si, Ge and their compounds, each taken as one site's barrier, it's 27 kJ/mol (30%) off, and orders only 16 of 21 clear pairs rightly, so it doesn't predict selectivities. Its 22 activation energies are 30 kJ/mol (51%) too low on average. No molecule tested an oxidation, fluoride's attack on Si, or any bond of Si or Ge but Si–O, and nothing tested HfO₂, ZrO₂, a low-k film or any III–V compound but AlN. For metals, ωB97M-V's barriers are 15 kJ/mol (29%) too low on average for eight exchanges on dissolved Al and Ga. Against nine etch rates of metals' oxides they are 44 (54%) too low, and order only 8 of 14 clear pairs rightly. Water's own path also runs in such a bath, so a barrier above water's doesn't mean that this etchant slows the step. In our own tests, three new searches in place of the one, with an earlier and less thorough way of following them up, moved 102 barriers by 4 kJ/mol (6%) on average, 13 of them by over 10, and by at most 26. Converging and vibrating the structures again in a triple-zeta basis on every atom moved 21 smaller cases' barriers by 1.2 kJ/mol (1.4%) on average, and by at most 4. The forces leave out the grid's response. Adding it, on a finer grid, moved 34 structures' free energies by 0.3 kJ/mol on average (0.4% of a typical barrier), and by at most 3.", "separate_reactants": {"about": "The zero of every level is the cluster alone at 1 mol/L, and the etchant together with its waters at 1 mol/L, each in the continuum. Its metal has taken up no more water there, so the other levels include any that it then binds.", "cluster": {"centre": "Al2", "centre's_charge": 1.45, "centre's_neighbours": [{"atoms": "Al2–N1", "group": "NH₂, which leaves", "length_ang": 1.832, "bond_order": 0.68, "charge": -1.14, "hydrogen_bonds_accepted": 0}, {"atoms": "Al2–O3", "group": "OH", "length_ang": 1.779, "bond_order": 0.58, "charge": -1.02, "hydrogen_bonds_accepted": 0, "angle_from_the_leaving_atom": 110}, {"atoms": "Al2–O4", "group": "OH", "length_ang": 1.782, "bond_order": 0.59, "charge": -1.02, "hydrogen_bonds_accepted": 0, "angle_from_the_leaving_atom": 108}, {"atoms": "Al2–O5", "group": "OH", "length_ang": 1.781, "bond_order": 0.58, "charge": -1.02, "hydrogen_bonds_accepted": 0, "angle_from_the_leaving_atom": 118}], "highest_filled_eV": -8.78, "lowest_empty_eV": 0.698}, "etchant_with_its_waters": {"molecules": "OH⁻ + 3 H₂O", "highest_filled_eV": -9.85}}, "mechanism": "hydrolysis, in which the metal's uptake of water isn't counted as a step of its own", "lowest_path_found": [{"point": "the reactants' complex", "molecules": "AlH₇NO₄⁻ + OH⁻ + 2 H₂O", "free_energy_at_25_C_kJ_per_mol": {"ωB97M-V": -10.4, "PBE0-D3(BJ)": -6.1, "r²SCAN-D4": -16.4, "LC-ωPBE-D3(BJ)": -5.5, "CCSD(T)": -7.4, "ωB97M-V in C-PCM": -0.1}, "energy_without_thermal_terms_by_ωB97M-V_kJ_per_mol": -91.7, "centre": "Al2", "centre's_charge": 1.42, "centre's_neighbours": [{"atoms": "Al2–N5", "group": "NH₃, which leaves", "length_ang": 2.098, "bond_order": 0.31, "charge": -0.81, "hydrogen_bonds_accepted": 0}, {"atoms": "Al2–O1", "group": "OH", "length_ang": 1.82, "bond_order": 0.54, "charge": -0.96, "hydrogen_bonds_accepted": 1, "angle_from_the_leaving_atom": 86}, {"atoms": "Al2–O3", "group": "OH", "length_ang": 1.812, "bond_order": 0.56, "charge": -1.02, "hydrogen_bonds_accepted": 0, "angle_from_the_leaving_atom": 85}, {"atoms": "Al2–O4", "group": "OH", "length_ang": 1.822, "bond_order": 0.53, "charge": -0.96, "hydrogen_bonds_accepted": 1, "angle_from_the_leaving_atom": 86}, {"atoms": "Al2–O9", "group": "OH", "length_ang": 1.869, "bond_order": 0.52, "charge": -1.03, "hydrogen_bonds_accepted": 0, "angle_from_the_leaving_atom": 177}], "imaginary_modes_counted_as_real_per_cm": ["31i"]}, {"point": "saddle 1", "what": "Between the two ends of its descents, Al2–N5 breaks.", "unstable_mode_per_cm": "116i", "that_mode_mostly_changes": ["Al2–N5"], "free_energy_at_25_C_kJ_per_mol": {"ωB97M-V": -4.0, "PBE0-D3(BJ)": 1.6, "r²SCAN-D4": -8.5, "LC-ωPBE-D3(BJ)": 3.5, "CCSD(T)": -0.3, "ωB97M-V in C-PCM": 3.4}, "energy_without_thermal_terms_by_ωB97M-V_kJ_per_mol": -81.2, "centre": "Al2", "centre's_charge": 1.43, "centre's_neighbours": [{"atoms": "Al2–N5", "group": "NH₃, which leaves", "length_ang": 2.693, "bond_order": 0.16, "charge": -0.82, "hydrogen_bonds_accepted": 0}, {"atoms": "Al2–O1", "group": "OH", "length_ang": 1.791, "bond_order": 0.55, "charge": -0.96, "hydrogen_bonds_accepted": 1, "angle_from_the_leaving_atom": 80}, {"atoms": "Al2–O3", "group": "OH", "length_ang": 1.786, "bond_order": 0.58, "charge": -1.01, "hydrogen_bonds_accepted": 0, "angle_from_the_leaving_atom": 77}, {"atoms": "Al2–O4", "group": "OH", "length_ang": 1.787, "bond_order": 0.59, "charge": -1.05, "hydrogen_bonds_accepted": 0, "angle_from_the_leaving_atom": 177}, {"atoms": "Al2–O6", "group": "OH", "length_ang": 1.791, "bond_order": 0.55, "charge": -0.96, "hydrogen_bonds_accepted": 1, "angle_from_the_leaving_atom": 80}]}, {"point": "the products' complex", "molecules": "AlH₄O₄⁻ + NH₃ + OH⁻ + 2 H₂O", "free_energy_at_25_C_kJ_per_mol": {"ωB97M-V": -28.0, "PBE0-D3(BJ)": -27.5, "r²SCAN-D4": -36.3, "LC-ωPBE-D3(BJ)": -22.5, "CCSD(T)": -24.3, "ωB97M-V in C-PCM": -22.6}, "energy_without_thermal_terms_by_ωB97M-V_kJ_per_mol": -99.2, "centre": "Al2", "centre's_charge": 1.46, "centre's_neighbours": [{"atoms": "Al2–N5", "group": "NH₃, which leaves", "length_ang": 3.911, "bond_order": 0, "charge": -0.84, "hydrogen_bonds_accepted": 1}, {"atoms": "Al2–O1", "group": "OH", "length_ang": 1.788, "bond_order": 0.56, "charge": -0.97, "hydrogen_bonds_accepted": 1}, {"atoms": "Al2–O3", "group": "OH", "length_ang": 1.758, "bond_order": 0.63, "charge": -1.05, "hydrogen_bonds_accepted": 0}, {"atoms": "Al2–O4", "group": "OH", "length_ang": 1.773, "bond_order": 0.61, "charge": -1.0, "hydrogen_bonds_accepted": 0}, {"atoms": "Al2–O6", "group": "OH", "length_ang": 1.768, "bond_order": 0.59, "charge": -1.0, "hydrogen_bonds_accepted": 1}]}], "barrier": {"at_25_C_kJ_per_mol": {"ωB97M-V": 6.4, "PBE0-D3(BJ)": 7.7, "r²SCAN-D4": 7.9, "LC-ωPBE-D3(BJ)": 9.0, "CCSD(T)": 7.1, "ωB97M-V in C-PCM": 3.5}, "range_over_the_methods_kJ_per_mol": 5.5, "by_ωB97M-V_it_runs": "from the reactants' complex to saddle 1", "its_parts_by_ωB97M-V_kJ_per_mol": {"energy_in_a_vacuum": 87.0, "the_continuum": -76.5, "zero_point_energy": -3.9, "thermal_enthalpy": -0.2, "minus_T_times_entropy": 0.0}, "the_same_rise_by_the_structures'_B3LYP-D4_kJ_per_mol": 6.7}, "rates": [{"celsius": 25, "barrier_by_ωB97M-V_kJ_per_mol": 6.4, "log10_of_the_rate_per_second_with_1_mol_per_L_of_etchant": {"ωB97M-V": 11.7, "PBE0-D3(BJ)": 11.4, "r²SCAN-D4": 11.4, "LC-ωPBE-D3(BJ)": 11.2, "CCSD(T)": 11.6, "ωB97M-V in C-PCM": 12.2}}, {"celsius": 80, "barrier_by_ωB97M-V_kJ_per_mol": 7.3, "log10_of_the_rate_per_second_with_1_mol_per_L_of_etchant": {"ωB97M-V": 11.8, "PBE0-D3(BJ)": 11.0, "r²SCAN-D4": 11.7, "LC-ωPBE-D3(BJ)": 10.7, "CCSD(T)": 11.2, "ωB97M-V in C-PCM": 10.7}}], "net_reaction": {"about": "That bond's reaction with the neutral reagent, between separate molecules in the continuum with no explicit water, each at 1 mol/L but for water, which is pure. Against eight measured equilibria, ωB97M-V's net reactions are 28 kJ/mol (109%) too favourable for the four in which HF replaces a borate's OH, and 6 (47%) off on average for the rest.", "smiles": "O + [NH2][Al-]([OH])([OH])[OH] >> N + [OH][Al-]([OH])([OH])[OH]", "free_energy_at_25_C_kJ_per_mol": {"ωB97M-V": -74.6, "PBE0-D3(BJ)": -73.1, "r²SCAN-D4": -76.9, "LC-ωPBE-D3(BJ)": -74.1, "CCSD(T)": -74.1, "ωB97M-V in C-PCM": -75.5}, "energy_without_thermal_terms_by_ωB97M-V_kJ_per_mol": -66.5}, "starts_in_the_search": 11119, "doubts": ["With a charge of -2, the continuum's errors are likely to be much larger than usual."], "series": ["[M(OH)₃–NH₂]⁻, in which what changes is the element M", "[Al(OH)₃–NH₂]⁻ with each etchant"], "structures_ang": {"the separate cluster": ["N -0.769 0.861 0.921", "Al 0.223 -0.254 -0.141", "O -0.283 -1.943 0.098", "O 0.084 0.302 -1.828", "O 1.969 -0.392 0.179", "H -0.775 1.870 0.774", "H -0.891 0.688 1.918", "H -1.234 -2.110 0.071", "H -0.803 0.553 -2.120", "H 2.479 0.426 0.128"], "the reactants' complex": ["O -0.747 -1.525 -0.298", "Al -0.742 -0.506 1.210", "O -2.307 0.053 1.932", "O 0.822 0.273 1.725", "N -0.955 1.134 -0.080", "O 1.125 1.439 -2.189", "O 2.711 0.693 -0.225", "O -0.058 -0.825 -2.844", "O -0.629 -1.943 2.400", "H -0.685 -2.471 -0.112", "H -2.597 -0.516 2.657", "H 1.245 -0.213 2.446", "H -0.215 1.273 -0.788", "H -1.007 2.003 0.457", "H 1.440 2.083 -2.838", "H 2.151 1.006 -1.005", "H 2.049 0.534 0.493", "H 0.410 0.052 -2.679", "H -1.836 1.073 -0.597", "H 0.148 -2.502 2.267", "H -0.324 -1.116 -1.934"], "saddle 1": ["O -0.542 -1.528 -0.019", "Al 0.561 -0.334 -0.770", "O 1.593 -0.925 -2.102", "O 1.774 -0.106 0.521", "N -1.179 -0.713 -2.790", "O -0.091 1.325 -0.944", "O 0.760 0.821 2.957", "O -0.158 2.757 1.418", "O -0.837 -1.262 2.712", "H -1.341 -1.726 -0.523", "H 2.522 -0.993 -1.845", "H 1.447 0.219 1.394", "H -2.176 -0.508 -2.686", "H -0.855 -0.160 -3.587", "H -1.115 -1.691 -3.081", "H 1.420 0.936 3.656", "H -0.851 1.411 -1.534", "H -0.162 2.286 0.550", "H 0.219 2.072 2.055", "H -0.773 -1.396 1.736", "H -0.214 -0.488 2.883"], "the products' complex": ["O 0.248 1.598 -1.165", "Al 1.482 0.812 -0.136", "O 1.314 1.243 1.561", "O 3.121 1.355 -0.538", "N -0.841 -1.588 -2.172", "O 1.261 -0.921 -0.411", "O -1.080 0.317 2.502", "O -0.015 -2.005 1.805", "O -2.148 0.955 0.169", "H 0.287 2.563 -1.199", "H 0.461 0.956 1.980", "H 3.419 1.185 -1.441", "H -1.689 -1.261 -1.704", "H -0.793 -1.090 -3.064", "H -0.990 -2.574 -2.396", "H -1.490 0.539 3.350", "H 0.556 -1.172 -1.062", "H -0.457 -1.172 2.155", "H 0.492 -1.670 1.025", "H -1.794 0.730 1.086", "H -1.344 1.199 -0.343"]}, "run_times": ["search by a learned potential (OrbMol-v2) plus a model of solvation, 5 runs (11 to 21 atoms): 147 to 938 s each on 16 vCPUs (AMD EPYC).", "convergence of saddles, with the descents to their ends, by B3LYP-D4 in C-PCM water, in PySCF (21 atoms): 347 s on 8 vCPUs (AMD EPYC).", "relaxation of the lowest candidates by B3LYP-D4 in C-PCM water, in PySCF, 2 runs (21 atoms): 250 to 415 s each on 8 vCPUs (AMD EPYC).", "vibrations by B3LYP-D4 in C-PCM water, in PySCF, 3 runs (21 atoms): 245 to 427 s each on 16 vCPUs (AMD EPYC, Intel Xeon).", "def2-TZVPD single points in PySCF, in four functionals in SMD water, and in ωB97M-V also in C-PCM and a vacuum, 8 runs (3 to 21 atoms): 14 to 508 s each on 4 vCPUs (AMD EPYC).", "search by a learned potential (OrbMol-v2) plus a model of solvation, 4 runs (3 to 10 atoms): 10 to 176 s each on 4 vCPUs (AMD EPYC).", "relaxation of the lowest candidates by B3LYP-D4 in C-PCM water, in PySCF, 5 runs (3 to 11 atoms): 17 to 140 s each on 4 vCPUs (AMD EPYC, Intel Xeon).", "vibrations by B3LYP-D4 in C-PCM water, in PySCF, 5 runs (3 to 11 atoms): 7 to 147 s each on 4 vCPUs (AMD EPYC, Intel Xeon)."]}